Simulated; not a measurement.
{"formula": "Ti2AgZn", "space_group": "P4/mmm", "property": "orbital make-up of the electronic states", "method": {"name": "r²SCAN, with Löwdin's projections of the states", "program": "our DFT code", "known_error": "In our tests on 61 crystals, our DFT code and VASP agreed within 0.05 eV on a centre and 1 point on a share nine times in ten, but another choice of orbitals often changes a share by 10 to 60% of itself, and typically moves a centre by 0.1 eV, or by 0.3 for an early metal's d and 0.7 for a metal's p."}, "notes": ["Our DFT code projects the states on free atoms' orbitals, made orthogonal by Löwdin's method, and our own script averages over energy, so counts and shares are approximate.", "A shell's centre is the mean energy of the middle 80% of its filled states, over all its element's atoms, and its marks are the means around their 10% and 90% points. Its count includes its share of the bonds, so a formally empty shell has one too.", "In our tests against measurement (in arXiv:1505.05245 and arXiv:2007.11150), r²SCAN put the d states of Zn and Cd 1.6 to 3.2 eV too high.", "Energies are from the Fermi level, and states are counted down to −12 eV, or −17 for Ti 3d and Zn 3d. A shell may have gaps between its marks, so its centre is a mean and needn't be a level. Weight in a distant band can pull a mark far out, and the centre too.", "Densities of states are of both spins, and are converged to about 5%, except beside narrow peaks and in dips. Those at the Fermi level are averaged over about 0.1 eV, so beside a steep edge they take in its tail.", "The rest of the states lies in shells that aren't named, such as most elements' outer s, or in no orbital, as between the atoms. Most metals' empty p shells aren't projected on, so their neighbours' counts and shares take in part of that weight.", "The remaining notes are on the crystal's structure and ground state.", "r²SCAN can give a metal moments that are too large, or that the real one lacks, and can choose the wrong order."], "structure": {"cell": {"a": 2.841, "c": 8.037}, "sites": [["Ti", "2g", 0, 0, 0.2631], ["Ag", "1c", 0.5, 0.5, 0], ["Zn", "1d", 0.5, 0.5, 0.5]], "relaxed_in": "r²SCAN", "starting_structure": "a calculated one from the Alexandria database"}, "values": {"filled_shells": {"Ti 3d": {"electrons_per_atom": 3.1, "centre_eV": -1.35, "lower_mark_eV": -4.3, "upper_mark_eV": -0.3}, "Ag 4d": {"electrons_per_atom": 9.7, "centre_eV": -5.3, "lower_mark_eV": -6.2, "upper_mark_eV": -4.1}, "Zn 3d": {"electrons_per_atom": 9.9, "centre_eV": -7.16, "lower_mark_eV": -7.4, "upper_mark_eV": -6.9}}, "states_at_the_fermi_level_per_eV_per_atom": 0.58, "mean_states_per_eV_per_atom_in_ranges_from_the_fermi_level": {"−1.5 to 0 eV": 0.9, "−0.3 to 0 eV": 0.66, "0 to 0.3 eV": 0.58, "0 to 1.5 eV": 0.78}, "shares_at_the_fermi_level_percent": {"Ti 3d": 78, "Ag 4d": 3, "Zn 3d": 1, "the rest": 18}, "states_at_the_fermi_level_per_eV_per_atom_of_its_element": {"Ti 3d": 0.91, "Ag 4d": 0.078, "Zn 3d": 0.019}}, "ground_state": {"method": "r²SCAN", "program": "our DFT code", "energy_above_hull_meV_per_atom": 60, "magnetic_order": "antiferromagnetic"}, "notes_on_the_results": {"notes": ["Within 1.5 eV of the Fermi level the density of states, per eV and atom and averaged over about 0.1 eV, is highest (1.25) at −0.60 eV. It stays above half of that from −0.88 to −0.08 eV. Within 1.5 eV of the Fermi level it is lowest (0.57) at +0.10 eV."]}, "run_times": {"this_property": ["Our DFT code, r²SCAN single point with density of states (4 atoms, 720 k-points, 4,232-point k-mesh for the density of states, spin-polarised): 2.1 min on 4 vCPUs (Intel Xeon)."]}}